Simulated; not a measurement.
{"formula": "CdSn2F6·6H2O", "space_group": "P-1", "property": "Bader charges", "method": {"name": "r²SCAN+rVV10, with Bader's analysis of the density", "program": "our DFT code", "known_error": "In our tests on over 100 crystals, our DFT code's and VASP's mean charges of an element differed by 0.01 e in the median, and by about 0.3 e at most, in perchlorates, where our DFT code's match a calculation with all the electrons."}, "notes": ["A Bader charge is not an oxidation state: in a salt it's usually smaller, and in an alloy it also counts how the atoms share the space.", "Our own script averages the atoms' charges, and gives any maximum of the density on a bond between two like atoms of a non-metal or metalloid to those atoms.", "The values leave out spin–orbit coupling.", "The remaining notes are on the crystal's structure and ground state.", "In a crystal of molecules, the gap in r²SCAN+rVV10 was typically 35 to 45% narrower than by G₀W₀ in our tests."], "structure": {"cell": {"a": 6.562, "b": 7.064, "c": 7.031, "alpha": 78.27, "beta": 80.32, "gamma": 69.72}, "sites": [["Cd", "1a", 0, 0, 0], ["Sn", "2i", 0.3437, 0.3284, 0.3815], ["O", "2i", 0.1855, 0.8295, 0.2629], ["O", "2i", 0.2208, 0.7404, 0.8233], ["O", "2i", 0.2242, 0.1859, 0.8744], ["H", "2i", 0.0933, 0.7938, 0.3803], ["H", "2i", 0.1297, 0.7149, 0.7399], ["H", "2i", 0.2578, 0.264, 0.9586], ["H", "2i", 0.2583, 0.6181, 0.9243], ["H", "2i", 0.2671, 0.9076, 0.2988], ["H", "2i", 0.3632, 0.0994, 0.8163], ["F", "2i", 0.0301, 0.3004, 0.4165], ["F", "2i", 0.2993, 0.4131, 0.0884], ["F", "2i", 0.4298, 0.0341, 0.3157]], "relaxed_in": "r²SCAN+rVV10", "starting_structure": "a calculated one from the Materials Project"}, "values": {"mean_charges_e": {"Cd": 1.42, "Sn": 1.57, "O": -1.26, "H": 0.65, "F": -0.79}, "mean_basin_volumes_Å3": {"Cd": 14.8, "Sn": 25.4, "O": 19.0, "H": 1.6, "F": 16.2}}, "ground_state": {"method": "r²SCAN+rVV10", "program": "our DFT code", "energy_above_hull_meV_per_atom": 0, "magnetic_order": "none"}, "run_times": {"this_property": ["Our DFT code, r²SCAN+rVV10 single point with Bader charges (27 atoms, 144 k-points): 18 s on 16 vCPUs (AMD EPYC)."]}}